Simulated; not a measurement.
{"formula": "InSe3", "space_group": "P1", "property": "electronic permittivity and Born charges", "method": {"name": "HSE06 perturbation theory, with the ions held, on the structure from r²SCAN+rVV10", "program": "dft", "known_error": "In our tests of HSE06 on 19 crystals without moments, the electronic permittivity was typically 2% from the measured one, and at worst 35% too low."}, "notes": ["The structure's stability wasn't tested in HSE06."], "caution": "Some of these results are doubtful; see the notes after them.", "values": {"electronic_permittivity": null, "refractive_index": null, "principal_refractive_indices": null, "birefringence": null, "reflectance_below_the_gap": null, "electronic_polarisability_Å3_per_formula_unit": null, "electronic_permittivity_tensor": null, "born_charges_e": null}, "structure": {"cell": {"a": 3.958, "b": 7.091, "c": 8.586, "alpha": 71.81, "beta": 88.46, "gamma": 80.68}, "sites": [["In", "1a", 0, 0, 0], ["In", "1a", 0.4626, 0.276, 0.6024], ["Se", "1a", 0.033, 0.3248, 0.2339], ["Se", "1a", 0.3261, 0.5425, 0.3147], ["Se", "1a", 0.4531, 0.0375, 0.2218], ["Se", "1a", 0.5684, 0.7863, 0.912], ["Se", "1a", 0.5727, 0.9018, 0.621], ["Se", "1a", 0.9267, 0.3548, 0.7749]], "relaxed_in": "r²SCAN+rVV10", "starting_structure": "a calculated one from the Alexandria database"}, "ground_state": {"method": "r²SCAN+rVV10", "program": "dft", "energy_above_hull_meV_per_atom": 84, "magnetic_order": "none"}, "notes_on_the_results": {"notes": ["The numbers that follow are only as calculated, and are too unsure to count as results. The response to a field didn't converge with the k-points of our usual mesh, and no finer one was run.", "Electronic permittivity ε∞, with the ions held: principal values of 6.36, 7.69 and 8.17, with a mean of 7.41. Well below the gap and above the vibrations, the mean gives a refractive index of 2.721, and the birefringence is 0.337. Light that passes straight through the layers has indices of 2.769 and 2.853, which differ by 0.083.", "Born charges in e, as means over directions, with their range over an element's sites: In +2.69 to +3.16, Se −1.90 to +0.86.", "Where the gap without exact exchange is narrow or closed, as it is here, HSE06's electronic permittivity can be far off.", "The remaining notes are on the crystal's structure and ground state.", "Another structure of this formula, one from Alexandria in space group P1 too but with its atoms arranged differently, lies 22 meV per atom below the crystal.", "In r²SCAN+rVV10, a gap as narrow as this crystal's is often half the real one, or less."]}, "run_times": {"this_property": ["HSE06 single point (8 atoms, 36 k-points): 26 s on 16 vCPUs (AMD EPYC).", "HSE06 DFPT permittivity and Born charges with their ground state (8 atoms, 36 k-points): 17 min on 16 vCPUs (AMD EPYC).", "Together these used 4.7 vCPU-hours."]}}